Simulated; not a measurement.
{"series": "Capture at the levels of v_C–v_C in diamond", "what_changes": "the charge", "about": "These values are gathered from the members' own records, and the series may have further members that aren't given here. A pair of members is compared in the methods that have both. The methods disagree on it if two put it in opposite orders, each by more than any stated margin, and it's otherwise too close to tell if one is within that margin. Signs are counted likewise. A percentage is null where the mean size is within the margin. Agreement between methods doesn't show that they're right.", "quantities": [{"quantity": "the level above the valence band, in eV", "methods_and_checks": ["DFT, in supercells of 120 to 224 sites, with the screened hybrid HSE06, r²SCAN with 1/ε∞ of exact exchange (DD-r²SCAN), the middle-range hybrid HISS and plain r²SCAN. Each has its own band edges and its own curves, along the line between the two charges' minima. A small v is a vacancy. HSE06's levels passed their lab check, missing 55 measured ones, mostly in Si, Ge and GaN, by 0.13 eV on average (10% of the gap), while HISS's and r²SCAN's failed it. HSE06's differences within a host missed by 0.14 eV, nearly their own mean size, its only three in oxides were about 0.4 eV too shallow, and no gate oxide or silicon nitride was checked."], "members": [{"member": "(+2/+1)", "note": "Its own record has further notes. It's outside the gap in r²SCAN.", "HSE06": 0.29, "DD-r²SCAN": 0.18, "HISS": 0.19, "r²SCAN": -0.16}, {"member": "(+1/0)", "note": "Its own record has further notes.", "HSE06": 0.99, "DD-r²SCAN": 0.88, "HISS": 0.88, "r²SCAN": 0.64}, {"member": "(0/-1)", "note": "Its own record has further notes.", "HSE06": 2.33, "DD-r²SCAN": 2.46, "HISS": 2.75, "r²SCAN": 1.82}, {"member": "(-1/-2)", "note": "Its own record has further notes.", "HSE06": 3.08, "DD-r²SCAN": 3.21, "HISS": 3.52, "r²SCAN": 2.59}], "agreement": {"margin": 0.03, "all methods": {"on_each_member's_sign": {"agree": 3}, "on_each_pair's_order": {"agree": 6, "disagree": 0}}, "DD-r²SCAN against HSE06": {"on_each_member's_sign": {"agree": 4, "disagree": 0}, "on_each_pair's_order": {"agree": 6, "disagree": 0}, "mean_difference": 0.01, "mean_absolute_difference_as_percent_of_the_mean_size": 7.2, "mean_absolute_difference_in_changes_between_members_as_percent_of_their_mean_size": 9.9}, "HISS against HSE06": {"on_each_member's_sign": {"agree": 4, "disagree": 0}, "on_each_pair's_order": {"agree": 6, "disagree": 0}, "mean_difference": 0.162, "mean_absolute_difference_as_percent_of_the_mean_size": 16.0, "mean_absolute_difference_in_changes_between_members_as_percent_of_their_mean_size": 22.3}, "r²SCAN against HSE06": {"on_each_member's_sign": {"agree": 3}, "on_each_pair's_order": {"agree": 6, "disagree": 0}, "mean_difference": -0.45, "mean_absolute_difference_as_percent_of_the_mean_size": 26.9, "mean_absolute_difference_in_changes_between_members_as_percent_of_their_mean_size": 5.4}}}, {"quantity": "the mean of the two charges' relaxation energies, in eV", "methods_and_checks": ["DFT, in supercells of 120 to 224 sites, with the screened hybrid HSE06, r²SCAN with 1/ε∞ of exact exchange (DD-r²SCAN), the middle-range hybrid HISS and plain r²SCAN. Each has its own band edges and its own curves, along the line between the two charges' minima. A small v is a vacancy. These missed their lab check: 20 in HSE06, mostly in GaN, were too large by 0.17 eV on average (53% of their mean), as an offset and not a factor, though changes within a host were good to 28%."], "members": [{"member": "(+2/+1)", "note": "Its own record has further notes.", "HSE06": 0.11, "DD-r²SCAN": 0.11, "HISS": 0.13, "r²SCAN": 0.09}, {"member": "(+1/0)", "note": "Its own record has further notes.", "HSE06": 0.11, "DD-r²SCAN": 0.1, "HISS": 0.11, "r²SCAN": 0.12}, {"member": "(0/-1)", "note": "Its own record has further notes."}, {"member": "(-1/-2)", "note": "Its own record has further notes. In HSE06, DD-r²SCAN and HISS v_C–v_C(-1) changes its electronic state on the way to the valence band, probably as its remaining electron hops to the carrier's atom.", "HSE06": 0.08, "DD-r²SCAN": 0.1, "HISS": 0.1, "r²SCAN": 0.07}], "agreement": {"margin": 0.03, "all methods": {"on_each_member's_sign": {"agree": 3, "disagree": 0}, "on_each_pair's_order": {"agree": 0, "disagree": 0, "too_close_to_tell": 3}}, "DD-r²SCAN against HSE06": {"on_each_member's_sign": {"agree": 3, "disagree": 0}, "on_each_pair's_order": {"agree": 0, "disagree": 0, "too_close_to_tell": 3}, "mean_difference": 0.00333, "mean_absolute_difference_as_percent_of_the_mean_size": 10.0, "mean_absolute_difference_in_changes_between_members_as_percent_of_their_mean_size": null}, "HISS against HSE06": {"on_each_member's_sign": {"agree": 3, "disagree": 0}, "on_each_pair's_order": {"agree": 0, "disagree": 0, "too_close_to_tell": 3}, "mean_difference": 0.0133, "mean_absolute_difference_as_percent_of_the_mean_size": 13.3, "mean_absolute_difference_in_changes_between_members_as_percent_of_their_mean_size": null}, "r²SCAN against HSE06": {"on_each_member's_sign": {"agree": 3, "disagree": 0}, "on_each_pair's_order": {"agree": 0, "disagree": 0, "too_close_to_tell": 3}, "mean_difference": -0.00667, "mean_absolute_difference_as_percent_of_the_mean_size": 13.3, "mean_absolute_difference_in_changes_between_members_as_percent_of_their_mean_size": null}}}, {"quantity": "the classical barrier to capturing a hole, in eV, where the level is in the gap and the curves give one under 2.5", "methods_and_checks": ["DFT, in supercells of 120 to 224 sites, with the screened hybrid HSE06, r²SCAN with 1/ε∞ of exact exchange (DD-r²SCAN), the middle-range hybrid HISS and plain r²SCAN. Each has its own band edges and its own curves, along the line between the two charges' minima. A small v is a vacancy. These missed their lab check: half of 16 in HSE06 were 0.12 to 2.3 eV where the measured activation energy is under 0.09, so a high one doesn't show that the real capture is slow."], "members": [{"member": "(+2/+1)", "note": "Its own record has further notes.", "HSE06": 0.08, "DD-r²SCAN": 0.01, "HISS": 0.01}, {"member": "(+1/0)", "note": "Its own record has further notes. HSE06's is over 2.5. r²SCAN's rests on an extended curve."}, {"member": "(0/-1)", "note": "Its own record has further notes."}, {"member": "(-1/-2)", "note": "Its own record has further notes. HSE06's is over 2.5. In HSE06 v_C–v_C(-1) changes its electronic state on the way to the valence band, probably as its remaining electron hops to the carrier's atom."}]}]}